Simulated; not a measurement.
{"property": "migration barrier, by several methods", "host": "In2O3", "host_structure": "bixbyite", "defect": "interstitial Cl", "charge": 1, "unpaired_electrons": 0, "definition": "The highest point of the lowest path that was found on which the guest can travel without end in at least one direction, counted from the defect's lowest form (a form is a relaxed local minimum), at a fixed charge and spin. As for diffusion in equilibrium, the path needn't pass through that form, though a guest that starts there has to get out of it first. The guest may take a host atom's site while that atom stays beside it (within 3.3 Å for the lowest form, unless the path has a lower one, and about 4.7 Å on the way, or 0.3 Å more in the larger cell). It leaves out the energy to form the defect, and any trapping at others. That path is r²SCAN's, for travel in all three dimensions. A rough first look in r²SCAN tried the charges +1 and −1. This one was taken as the lowest of those over part of the gap. It needn't be the stable one at a given Fermi level.", "in_every_method": "The structures are r²SCAN's, in fixed supercells on the host's r²SCAN lattice, and the other methods' values are at those. A method shares the doubts of those that it builds on. There is no zero-point, thermal or spin–orbit term, and the two functionals have no added dispersion term. The values are for supercells with no spin polarisation, and a state with opposite moments on two parts of the defect can be lower. A charged cell has a uniform background, and no correction, which would nearly cancel in a barrier.", "check_against_measurements": "The only measured barriers of interstitials in oxides were of H, Li and He in TiO₂, SnO₂ and In₂O₃. The methods agreed far better with each other than with those. The search can miss a lower form or path, which no later method would mend, and a measured barrier can include trapping or be along a harder direction.", "methods": [{"method": "r²SCAN", "program": "dft", "how": "Plane-wave PAW DFT, on the host's r²SCAN lattice, with the supercell fixed and all atoms free. Forms were relaxed from many starts and joined by climbing-image elastic bands, in r²SCAN at 420 eV, in 80 sites with one mean-value k-point. The search then went on from its low forms and hops in 320 sites with one mean-value k-point. In all it took 188 relaxations and 125 bands in r²SCAN. r²SCAN's barrier is from single points on the deciding structures, at 520 eV with 2×2×2 k-points. Those runs were made earlier, and aren't among the times below.", "known_error": "It missed 5 measured barriers in oxides by 0.42 eV on average (at worst 1.16 too low).", "barrier_eV": 1.39}, {"method": "HSE06", "program": "dft", "how": "r²SCAN's value, plus the change from r²SCAN to HSE06 in self-consistent single points, in 80 sites at 520 eV with one mean-value k-point.", "known_error": "It missed 5 measured barriers in oxides by 0.44 eV on average (at worst 1.17 too low).", "barrier_eV": 1.46}, {"method": "RPA+ on r²SCAN's orbitals", "program": "dft", "how": "r²SCAN's value, plus the change from r²SCAN to exact exchange with random-phase correlation and a local short-range correction, evaluated once on r²SCAN's orbitals. That is for the whole cell of 80 sites at 500 eV, without the cores' correlation, at the one k-point (½, ½, 0).", "known_error": "It missed 5 measured barriers in oxides by 0.47 eV on average (at worst 1.16 too low). Another k-point moved its change by up to 0.24 eV in a test with a small gap, and by 0.03 or less in four others.", "barrier_eV": 1.54, "each_run_with_its_scf": ["20.9 minutes on 32 vCPUs, with 23 GiB", "19.8 minutes on 32 vCPUs, with 23 GiB"]}, {"method": "RPA+ on HSE06's orbitals", "program": "dft", "how": "HSE06's value, plus the change from HSE06 to exact exchange with random-phase correlation and a local short-range correction, evaluated once on HSE06's orbitals. That is for the whole cell of 80 sites at 500 eV, without the cores' correlation, at the one k-point (½, ½, 0).", "known_error": "It missed 5 measured barriers in oxides by 0.47 eV on average (at worst 1.16 too low). Other k-points moved its change by up to 0.05 eV in five hops in Si and Ge.", "barrier_eV": 1.52, "each_run_with_its_scf": ["25.7 minutes on 32 vCPUs, with 27 GiB", "27.0 minutes on 32 vCPUs, with 27 GiB"]}, {"method": "CCSD(T) embedded in RPA+", "program": "dft", "how": "The value in RPA+ on HSE06's orbitals, plus the change when coupled cluster with singles, doubles and perturbative triples replaces it for 88 electrons on and around 1 Cl, 4 O and 5 In, in the same cell and at the same k-point. It keeps about 8 to 11 virtual natural orbitals for each occupied one, with an MP2 correction for more. The rest of the crystal stays in RPA+.", "known_error": "It missed 5 measured barriers in oxides by 0.46 eV on average (at worst 1.13 too low). A larger region or more virtual orbitals moved it by up to 0.03 eV in five simple closed-shell hops.", "barrier_eV": 1.51, "each_run_with_its_scf_and_rpa": ["100.0 minutes on 60 vCPUs, with 66 GiB", "75.6 minutes on 60 vCPUs, with 66 GiB"]}], "warnings_in_those_runs": {"correlation_precision": "With these settings, the correlated method runs partly below double precision."}, "structures": {"about": "r²SCAN's places in the smaller cell, in Å, of the atoms near the change, at the minimum and then at the saddle, where like atoms are paired by nearness. The saddle needn't lie beside the minimum, so the arrows needn't show a single hop, and an atom's periodic image may be nearer to the guest than the place that is shown. A star marks CCSD(T)'s region.", "unit_cell_ang": [[10.157, 0.0, 0.0], [0.0, 10.157, 0.0], [0.0, 0.0, 10.157]], "supercell_ang": [[0.0, 10.157, 0.0], [10.157, 0.0, 0.0], [0.0, 0.0, -10.157]], "atoms": ["Cl* 0.00 0.00 0.00 → -0.74 -0.21 -0.22", "O* 0.17 1.56 2.33 → 0.84 0.05 0.08", "O* 0.05 0.33 3.14 → 0.23 0.62 2.76", "In* 1.77 -0.84 -1.52 → 1.86 -0.78 -1.52", "In* 1.85 1.60 1.07 → 1.71 1.51 1.27", "In* -1.42 1.82 3.84 → -1.30 1.74 3.79", "O* -2.13 -1.82 0.13 → -2.26 -1.89 0.10", "O* 2.96 0.60 -0.43 → 3.08 0.64 -0.34", "In* -1.16 -0.99 1.85 → -1.10 -0.93 2.01", "In* -0.68 1.94 -1.51 → -0.72 1.99 -1.55", "O -2.14 0.63 -2.28 → -2.19 0.66 -2.36", "O 0.21 2.85 4.77 → 0.26 2.85 4.73", "O 0.64 2.94 -0.02 → 0.57 2.86 0.05", "O 2.55 -2.13 0.07 → 2.57 -2.16 0.08", "O 0.64 0.57 -2.74 → 0.61 0.61 -2.69", "O 2.66 3.02 2.33 → 2.59 3.00 2.38", "O -2.14 3.35 2.43 → -2.07 3.28 2.42", "O -2.59 0.53 2.42 → -2.60 0.52 2.45", "O 0.29 -2.23 -2.31 → 0.30 -2.19 -2.28", "O 2.96 0.21 2.37 → 3.03 0.21 2.44", "In -3.47 -0.80 -1.28 → -3.57 -0.86 -1.35", "O 0.58 -2.20 2.37 → 0.58 -2.17 2.39", "In 1.69 -0.90 3.76 → 1.60 -0.79 3.76", "In -0.95 4.25 0.90 → -0.96 4.27 0.89"]}, "run_times": ["r²SCAN single point, in the DFT code, 2 runs (81 atoms): 11 s each on 16 vCPUs (AMD EPYC).", "HSE06 single point, in the DFT code, 2 runs (81 atoms): 48 to 57 s each on 16 vCPUs (AMD EPYC).", "RPA+ single point on r²SCAN's orbitals, in the DFT code, 2 runs (81 atoms): 1,187 to 1,256 s each on 32 vCPUs (AMD EPYC).", "RPA+ single point on HSE06's orbitals, in the DFT code, 2 runs (81 atoms): 1,545 to 1,620 s each on 32 vCPUs (AMD EPYC).", "CCSD(T) within RPA+ single point on HSE06's orbitals, in the DFT code, 2 runs (81 atoms): 4,535 to 5,999 s each on 60 vCPUs (AMD EPYC, Intel Xeon)."]}